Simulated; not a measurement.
{"formula": "Cs4US5", "space_group": "I4", "property": "relaxed structure and formation energy", "method": {"name": "r²SCAN+rVV10", "program": "dft", "known_error": "On compounds of Pa to Cm in our tests, with or without rVV10, it missed over 50 measured formation enthalpies by 0.07 to 0.08 eV per atom and 147 volumes by 2.2% on average. Its competing phases and elements may have used any of our builds. Put on one zero, their energies agreed within 0.13 meV per atom in nine of ten, but about one magnetic run in fifty ended in another state."}, "notes": ["A learned potential took the relaxation's first steps, and DFT finished it. No distortion of lower symmetry was looked for, except any that an order of spins or orbitals brings, so the crystal may be unstable against one.", "The values with spin–orbit coupling rest on a further run, with no atom moved. All the others leave it out. With Pa to Cm we haven't tested the coupling's effect on the formation energy against measurement, and it can differ much between functionals and between programs.", "The hull is built from a list of measured and predicted phases of these elements, in the same method. Most of those were relaxed by a learned potential and then loosely by DFT, which in a few left the potential's cell as it was.", "In our tests the cohesive energies of Th to Cm missed by up to 1 eV per atom.", "A label such as S1 counts that element's sites, in the structure's order.", "The formation energy is relative to bcc Cs, α-U and orthorhombic S₈.", "Uranium has no stable isotope, so this crystal is radioactive.", "The gap in r²SCAN+rVV10 is typically 20 to 30% too narrow, by our tests.", "With spin–orbit coupling a gap in r²SCAN+rVV10 is usually too narrow, so it needn't be nearer the real one than the gap without."], "values": {"formation_energy_eV_per_atom": -1.464, "energy_above_hull_meV_per_atom": 53, "cohesive_energy_eV_per_atom": 3.91, "band_gap_eV": 1.18, "gap_is_direct": true, "least_direct_gap_eV": 1.18, "density_g_per_cm3": 4.32, "volume_Å3_per_atom": 35.73, "magnetic_order": "none", "formation_energy_with_spin_orbit_eV_per_atom": -1.48, "band_gap_with_spin_orbit_eV": 0.96, "least_direct_gap_with_spin_orbit_eV": 1.01, "dimensions_of_bonding": 3, "is_polar": true, "nearest_neighbours_Å": {"U–S": 2.5, "Cs–S": 3.38}, "neighbours": {"Cs": "6 S at 3.38 to 3.79 Å", "U": "5 S (1 at 2.50 and 4 at 2.51 Å) [US₅ square pyramid]", "S1": "1 U at 2.50 Å and 4 Cs at 3.38 Å", "S2": "1 U at 2.51 Å and 5 Cs at 3.45 to 3.79 Å"}, "lowest_mixture_of_other_formulas": [{"formula": "Cs3US4", "space_group": "P2/c", "share_of_atoms": 0.8, "formation_energy_eV_per_atom": -1.606, "structure_is_by_analogy": true}, {"formula": "Cs2S2", "space_group": "Pbam", "share_of_atoms": 0.2, "formation_energy_eV_per_atom": -1.16, "structure_is_by_analogy": true}], "energy_above_that_mixture_meV_per_atom": 53}, "structure": {"cell": {"a": 10.316, "c": 6.714}, "sites": [["Cs", "8c", 0.0794, 0.3113, 0], ["U", "2a", 0, 0, 0.4692], ["S", "2a", 0, 0, 0.0973], ["S", "8c", 0.087, 0.2263, 0.5024]], "relaxed_in": "r²SCAN+rVV10", "before_relaxation": {"source": "a calculated one from the Open Quantum Materials Database", "space_group": "I4", "cell": {"a": 10.632, "c": 6.95}, "sites": [["Cs", "8c", 0.0999, 0.2983, 0], ["U", "2a", 0, 0, 0.4671], ["S", "2a", 0, 0, 0.1089], ["S", "8c", 0.0732, 0.2246, 0.5025]]}}, "notes_on_the_results": {"notes": ["Another structure of this formula, one built by analogy with a form of K₄UO₅, in space group P-1, lies 53 meV per atom below the crystal. That structure has a formation energy of −1.517 eV per atom and 35.0 Å³ per atom, and is listed with 20 atoms in its primitive cell. On its own mesh of k-points, that structure's gap is 1.2 eV in r²SCAN+rVV10.", "The Cs₂S₂ in the mixture lies 13 meV per atom below a measured form, which is in space group Immm (COD 1529661).", "No moments survive from a start with parallel spins.", "The band gap is direct, at the zone-boundary point k = (1, 0, 0). Here k is in the reciprocal axes of the conventional cell."]}, "run_times": {"relaxation_and_ground_state": ["The learned potential PET-OMat, first guess at the structure, which DFT may not use (10 atoms): 6 s on 4 vCPUs (AMD EPYC).", "r²SCAN+rVV10 single point, 2 runs (10 atoms): 12 s (3×3×3 k-mesh) and 22 s (32 k-points, spin-polarised) on 4 vCPUs.", "r²SCAN+rVV10 relaxation (10 atoms, 32 k-points, 8 steps): 5.2 min on 4 vCPUs (AMD EPYC).", "r²SCAN+rVV10 relaxation (10 atoms, 108 k-points, 2 steps): 62 s on 16 vCPUs (Intel Xeon).", "r²SCAN+rVV10 single point with band energies, 2 runs (10 atoms, 32 k-points): 29 s (bands at 3 k-points) and 52 s (bands at 37 k-points) on 4 vCPUs (Intel Xeon).", "r²SCAN+rVV10+SOC single point with band energies, 2 runs (10 atoms, 3×3×3 k-mesh): 10 s (bands at 7 k-points) and 10 s (with a search for the band edges over many further k-points) on 16 vCPUs (Intel Xeon).", "Together these used 51 vCPU-minutes."]}}